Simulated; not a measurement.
{"formula": "C2H4AgN3S2", "space_group": "P2_1/c", "property": "effective masses", "method": {"name": "r²SCAN+rVV10 without spin–orbit coupling or phonons, as the bare bands' conductivity masses, averaged over each edge's carriers at 300 K", "program": "The DFT code and BoltzTraP2 26.3.1"}, "notes": ["A carrier's mass is the harmonic mean over directions.", "The distance to the next band is the least at one k-point, among the states within 0.1 eV of the edge.", "The remaining notes are on the crystal's structure and ground state.", "r²SCAN+rVV10 puts Cu's and Ag's filled d levels too high, so such a compound's gap is typically 0.6 to 1.1 eV too narrow, and can close."], "caution": "Some of these results are doubtful; see the notes after them.", "values": {"electron_mass_mₑ": 3.5, "electron_masses_by_direction_mₑ": {"along a": 1.7, "normal to the ab plane": 6.2, "along b": 11}, "electron_density_of_states_mass_mₑ": 3.5, "effective_density_of_conduction_states_at_300_K_per_cm3": 1.7e+20, "conduction_bottom_at": "Γ", "distance_to_the_next_conduction_band_eV": 0.0, "hole_mass_mₑ": 1.5, "hole_masses_by_direction_mₑ": {"at 2° from a": 0.55, "at 2° from the normal to the ab plane": 9.6, "along b": 14}, "hole_density_of_states_mass_mₑ": 3.0, "effective_density_of_valence_states_at_300_K_per_cm3": 1.3e+20, "valence_top_at": "Γ", "distance_to_the_next_valence_band_eV": 0.0}, "structure": {"cell": {"a": 4.264, "b": 16.613, "c": 9.066, "beta": 110.54}, "sites": [["Ag", "4e", 0.2259, 0.0691, 0.0201], ["C", "4e", 0.1044, 0.6676, 0.2187], ["C", "4e", 0.4257, 0.605, 0.7961], ["N", "4e", 0.1253, 0.2237, 0.339], ["N", "4e", 0.1999, 0.6231, 0.1203], ["N", "4e", 0.3962, 0.161, 0.6716], ["H", "4e", 0.079, 0.6288, 0.0026], ["H", "4e", 0.2041, 0.2411, 0.7669], ["H", "4e", 0.2457, 0.2282, 0.4571], ["H", "4e", 0.3664, 0.5779, 0.1615], ["S", "4e", 0.177, 0.526, 0.7575], ["S", "4e", 0.2705, 0.6543, 0.421]], "relaxed_in": "r²SCAN+rVV10", "starting_structure": "a measured one from the Crystallography Open Database"}, "ground_state": {"method": "r²SCAN+rVV10", "program": "dft", "energy_above_hull_meV_per_atom": 89, "magnetic_order": "none"}, "notes_on_the_results": {"on_the_method": {"known_error": "We have no test on bands as narrow as its electrons', whose masses depend strongly on the functional, and whose real carriers often hop as small polarons, while in our tests the holes' masses of nine semiconductors were 13% off HSE06's."}}, "run_times": {"this_property": ["r²SCAN+rVV10 single point with band energies, 6 runs (48 atoms, 16 k-points): from 17 s (bands at 38 k-points) to 54 s (bands at 320 k-points) on 16 vCPUs (AMD EPYC), summing to 3.8 min.", "BoltzTraP2, band interpolation and Boltzmann transport (48 atoms, 7 bands, 607 irreducible k-points): 14 s on 4 vCPUs (AMD EPYC).", "Together these used 61 vCPU-minutes."]}}